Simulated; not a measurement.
{"formula": "Cr1.5Nb1.5B4", "space_group": "Immm", "property": "random alloy", "of": {"alloy": "(Cr1-xNbx)3B4", "x": 0.5}, "method": {"name": "r²SCAN on a special quasirandom cell of 56 atoms, at 0 K and without the entropy of mixing", "program": "The DFT code, and icet 4.0 for the arrangement", "known_error": "We have no test on such alloys, and in our tests on eight alloys of two metals, the mixing energy missed the measured or fitted one by 17 meV per atom on average, and by 48 in Cu–Au."}, "notes": ["In our tests on metals, r²SCAN made strong magnets' moments 14% too large on average, and gave moments to many that have no magnetic order, which can also shift a mixing energy.", "The distances are means over each shared site's 7 or 12 nearest atoms.", "Cr is spread evenly over 2 kinds of site, though real atoms may prefer one.", "The formation energy is relative to bcc Nb, antiferromagnetic bcc Cr and α-rhombohedral B.", "r²SCAN puts the magnetic metals Cr, Fe and Co too low in energy beside many of their compounds, so one that has been made can seem unstable, most of all where that element is among its competing phases. In our tests, the formation energies of CoSb, Co₂P, Zr₂Co, HfCo₂, FeGe, FeSi and Cr₃Si lay about 0.1 to 0.2 eV per atom above measured ones, but those of Pt's alloys with Cr or Fe (CrPt₃, FePt, FePt₃ and Fe₃Pt) lay about as far below."], "values": {"mixing_energy_meV_per_atom": 75.7, "interaction_parameter_eV_per_shared_site": 0.707, "formation_energy_eV_per_atom": -0.534, "net_spin_moment_μB_per_atom": null, "mean_sizes_of_spin_moments_in_atomic_spheres_μB": {"Cr": 1.76}, "density_g_per_cm3": 6.52, "volume_Å3_per_atom": 9.49, "volume_above_vegards_law_percent": 2.2, "mean_nearest_neighbour_distances_Å": {"Cr–B": 2.34, "Nb–B": 2.38}}, "structure": {"cell": {"a": 3.038, "b": 3.218, "c": 13.585}, "sites": [[{"Cr": 0.5, "Nb": 0.5}, "2a", 0, 0, 0], [{"Cr": 0.5, "Nb": 0.5}, "4j", 0.5, 0, 0.1852], ["B", "4i", 0, 0, 0.4349], ["B", "4j", 0.5, 0, 0.365]], "relaxed_in": "r²SCAN", "starting_structure": "one between the relaxed Cr3B4 and Nb3B4, both begun in the structure of Cr3B4, which is a measured one from the Crystallography Open Database"}, "ground_state": {"method": "r²SCAN", "program": "dft", "energy_above_hull_meV_per_atom": 102}, "notes_on_the_results": {"notes": ["Among measured and predicted phases the hull is of Nb2B3 (Cmcm), CrB (I4_1/amd) and Nb5B12 (R-3m), and lies 26 meV per atom below the end members in this structure, from which the mixing energy is taken.", "The mixing energy takes the end members on the cell's own k-points, and would be 75.7 meV per atom with them on their usual meshes. In our tests on small cells of metals, the k-points left errors of up to 4 meV per atom in the mixing energy.", "The cell's spins were started in the antiferromagnetic order that was found for Cr3B4. No other start was tried, so a lower state may exist, and a real alloy's spins may be disordered. The mixing energy is taken from each end member's own lowest state, which for Nb3B4 has no moments.", "The structure is the supercell's average, in Cr3B4's symmetry, and the atoms lie up to 0.10 Å from its sites. A learned potential took the relaxation's first steps, and DFT finished it.", "The cell's net moment of 0.02 μB per atom doesn't count as a value, since it may depend on this one arrangement, and on how its spins were started."]}, "run_times": {"this_property": ["r²SCAN single point, 10 runs (7 atoms): from 6 s (800 k-points, light settings) to 17 s (675 k-points, spin-polarised, light settings) on 4 vCPUs (AMD EPYC), summing to 97 s.", "r²SCAN single point, 17 runs (spin-polarised): from 6 s (7 atoms, 1,600 k-points) to 12 s (14 atoms, 756 k-points) on 16 vCPUs (AMD EPYC), summing to 2.4 min.", "r²SCAN relaxation, 6 runs (spin-polarised): from 8 s (7 atoms, 675 k-points, 6 steps) to 29 s (14 atoms, 288 k-points, 9 steps) on 16 vCPUs (AMD EPYC), summing to 98 s.", "r²SCAN single point, 2 runs (7 atoms, 800 k-points, spin-polarised, light settings): 33 to 56 s each on 4 vCPUs (AMD EPYC).", "r²SCAN single point, 3 runs (14 atoms, 400 k-points, spin-polarised, light settings): 20 to 82 s each on 16 vCPUs (AMD EPYC), summing to 2.7 min.", "r²SCAN relaxation (7 atoms, 576 k-points, spin-polarised, 11 steps): 2.5 min on 16 vCPUs (AMD EPYC).", "r²SCAN single point with band energies (14 atoms, 756 k-points, bands at 477 k-points, spin-polarised): 20 s on 16 vCPUs (AMD EPYC).", "The learned potential PET-MAD, first guess at the structure, which DFT may not use (7 atoms): 14 s on 4 vCPUs (AMD EPYC).", "r²SCAN single point, 6 runs (7 atoms): from 8 s (144 k-points, spin-polarised) to 48 s (1,440 k-points) on 4 vCPUs (Intel Xeon), summing to 1.9 min.", "r²SCAN single point, 2 runs (spin-polarised): 21 s (14 atoms, 720 k-points) and 3.5 min (56 atoms, 180 k-points) on 16 vCPUs (AMD EPYC).", "r²SCAN relaxation (7 atoms, 512 k-points, 5 steps): 14 s on 4 vCPUs (Intel Xeon).", "r²SCAN relaxation, 2 runs (5 steps): 6 s (7 atoms, 1,296 k-points) and 2.9 min (56 atoms, 80 k-points, spin-polarised) on 16 vCPUs (AMD EPYC).", "r²SCAN single point with band energies (7 atoms, 640 k-points, bands at 512 k-points): 6 s on 16 vCPUs (AMD EPYC).", "The learned potential PET-OMat, relaxations of the shaken end members, with the choice of their supercell (56 atoms): 27 s on 4 vCPUs (AMD EPYC).", "icet and the learned potential PET-OMat, search for a special quasirandom structure, and its relaxation to start DFT from (56 atoms): 43 s on 4 vCPUs (AMD EPYC).", "Together these used 4.9 vCPU-hours.", "Its runs, timed or not, include those on its pure end members."]}}